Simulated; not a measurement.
{"reaction": "[Ni(H₂O)₆]²⁺ + C₂H₄N₄ ⇌ [Ni(C₂H₄N₄)(H₂O)₅]²⁺ + H₂O", "what": "Binding of C₂H₄N₄, to give Ni(II) with 1 × 3-amino-1,2,4-triazole, at a net charge of +2", "ligand": {"name": "3-amino-1,2,4-triazole", "as_a_neutral_molecule": "C₂H₄N₄", "SMILES_without_its_movable_protons,_and_with_its_donors_numbered": "c1[n:3]c(N)[n-:1][n:2]1"}, "about": "An equilibrium in water at 25 °C and infinite dilution, of the sort that decides what wet etches, cleans and polishes dissolve and keep in solution. A complex here has one central atom, and is given in its lowest form found, with whatever number of bound waters that has. Ions and ligands are crossed to fill series, so many of these species would really precipitate, polymerise or react further, or form too slowly to be seen, and none of that is considered.", "series": ["Binding of C₂H₄N₄, to give M(II) with 1 × 3-amino-1,2,4-triazole, at a net charge of +2", "Binding of L, with a charge of 0, to give Ni(II) with 1 × L, at a net charge of +2", "Binding of C₂H₄N₄, to give Ni(II) with n × 3-amino-1,2,4-triazole, at a net charge of +2"], "method": {"solvent": "There are two models of the water, both inside a continuum. The fuller one gives each solute 12 explicit outer waters, beyond any that are bound to its centre. The other has no outer waters. The continuum has no hydrogen bonds, and hydrates small or highly charged ions too weakly, so without outer waters a reaction that neutralises charge is often too favourable by many powers of ten.", "structures": "The learned potential OrbMol-v2, with a cheap continuum and corrections from DFT, searched the number of bound waters, the donors, the protons' places, the shape and the conformation. The lowest forms were then relaxed in B3LYP-D4 by PySCF, in C-PCM water with SMD's radii, with def2-SVP on H to F, def2-TZVP on heavier atoms (less the main groups' f functions), and diffuse functions on N, chalcogens and halogens. They were ranked by their free energy in ωB97M-V, the main method, less 8 kJ/mol for each bound water, which is our estimate of its gain from outer waters. The lowest was given outer waters, as were any close second and any likely form with one or two more bound waters, which may last only among outer ones. The lowest of those was then taken, by that method and the potential's vibrations, or by DFT's own where those were in doubt. It's used in every method. The model with no outer waters uses the form from which that cluster was begun, which needn't be its own lowest. Except under its clusters, a species is described below as it is with no outer waters.", "outer_waters": "The learned potential searched about 250 arrangements of the outer waters on that form, and B3LYP-D4 relaxed the whole of the likeliest cluster in which the solute keeps its protons and ligands. Its vibrations are from one-sided differences of DFT's forces, less the potential's estimate of their anharmonic error. A solute X has the chemical potential of X(H₂O)₁₂, less that of (H₂O)₁₂ at a twelfth of the liquid's concentration. One minimum so stands for the liquid's many arrangements. Bound waters may come off as it relaxes, which leaves more than 12 outer ones, and those further ones are subtracted at water's own chemical potential. The solute's conformation isn't searched again among the waters, so it may keep an inner hydrogen bond that they would really open. A free ligand, or an ion with only water's ligands, usually has the mean of two or three independent searches. Any CCSD(T) value with outer waters is ωB97M-V's, plus what CCSD(T) changes in the reaction without them, in which each proton is for this counted as H₃O⁺ less H₂O. There is none if a species has another form among the waters.", "free_energies": "All methods share the terms for nuclear motion: a rigid rotor with B3LYP-D4's unscaled harmonic vibrations, from differences of its forces, with Grimme's free-rotor entropy for modes under about 100 cm⁻¹. Small imaginary wavenumbers, which waters' nearly free turns often give, count as real. The terms include the spin's multiplicity and the symmetry number, which for a complex and its clusters is that of its donors on the nearest ideal polyhedron, halved if it's chiral and its ligand isn't. A linear complex has the whole molecule's, if that is larger. Other forms, conformers and orbital degeneracy aren't counted. Solutes are at 1 mol/L, and water is the pure liquid.", "energies": "Final energies are single points by PySCF, in the def2-TZVPD basis with density fitting, in SMD's continuum of water at 25 °C, with SMD18's radii for Br and I and at least 2 Å for each metal. Elements past Kr have def2's scalar-relativistic core potentials, and there is no other relativity, no spin–orbit coupling and no counterpoise correction. The second continuum is C-PCM, with 1.2 times the van der Waals radii (1.32 Å for H, and at least 2.4 Å for metals) and no surface tensions. The values in a vacuum are on the same structures. There most ions with two or more negative charges don't bind their last electrons, which only the basis holds in. Open shells are unrestricted. Several fillings of the centre's open shell were tried where its levels lie close. ", "water": "With outer waters, a water molecule's chemical potential is the step from (H₂O)₁₂ to (H₂O)₁₃, by the means of about 16 searches of each. Without them, it's that of one molecule in the continuum, at 55.34 mol/L.", "properties": "Charges, spins and Wiberg's bond orders are of ωB97M-V's orbitals in SMD, in intrinsic atomic orbitals that are built on the free atoms' Hartree–Fock orbitals. The frontier levels are that calculation's too, where the lowest empty one is often a diffuse state, and the dipole is about the centre of mass.", "tests": "Of 464 species that were searched again with twice the starts, 13 came out over 14 kJ/mol lower with outer waters, which is 2.5 powers of ten in a constant, and 13 as much higher. The largest fall was 25 kJ/mol. Of 925 searches of outer waters on ions that had several, 1 ended over 25 kJ/mol above their middle one, or the lower of two. Such a stray is left out, but wouldn't be noticed in a complex with a ligand, which nearly always has only one. In 189 reactions with no outer waters, ωB97M-V/def2-QZVPPD was 2.9 kJ/mol from the main method on average (4.2% of their free energies' mean size). In 189 reactions with no outer waters, ωB97M-V by Psi4 was 0.9 kJ/mol from the main method on average (1.3% of their free energies' mean size).", "runs": "The runs below include those on rival forms, whose warnings needn't apply to the forms that are used."}, "results": [{"model": "with 12 outer waters", "equation": "[Ni(H₂O)₆]²⁺ + C₂H₄N₄ ⇌ [Ni(C₂H₄N₄)(H₂O)₅]²⁺ + H₂O", "known_error": "Against 553 binding constants that were measured, or follow from measured constants, ωB97M-V's values with 12 outer waters were 2.5 powers of ten off on average (50% of their mean size), with a mean error of +1.8. The other methods' average misses were: PBE0-D3(BJ) 3.3, r²SCAN-D4 2.9, CCSD(T) 2.5 (on 131). Between like-charged cases that differ only in the ion or the ligand, the 2741 changes were off by 67% of their measured mean size, and 92% of the 1754 of a power of ten or more had the right sign. Within one oxidation state, the 2708 changes were off by 67% of their measured mean size, and 92% of the 1736 of a power of ten or more had the right sign. The check of ωB97M-V, whose marks were 2 powers of ten, 50% and 85%, was missed. For the 270 with a ligand that we class, like this one, as binding by one donor, the mean error was +0.3, with a standard deviation of 1.9. For the 78 with this case's charges, the mean error was +2.4, with a standard deviation of 1.8. For the 43 with this ion, the mean error was +3.4, with a standard deviation of 2.5. Too few have this ligand to give an error for those.", "scatter": "Independent searches of one solute's outer waters scatter by about 6 kJ/mol, which here is a standard deviation of about 1.3 in the value.", "log₁₀ K of binding": {"ωB97M-V": 5.6, "PBE0-D3(BJ)": 5.2, "r²SCAN-D4": 4.9}, "agreement": "The 3 methods agree in sign, and span 0.7, or 12% of ωB97M-V's value. They share the structures and the model of the water, whose errors aren't in that spread."}, {"model": "with no outer waters", "equation": "[Ni(H₂O)₆]²⁺ + C₂H₄N₄ ⇌ [Ni(C₂H₄N₄)(H₂O)₅]²⁺ + H₂O", "known_error": "Against 553 binding constants that were measured, or follow from measured constants, ωB97M-V's values with no outer waters were 9.3 powers of ten off on average (185% of their mean size), with a mean error of +9.3. The other methods' average misses were: PBE0-D3(BJ) 10.0, r²SCAN-D4 10.1, LC-ωPBE-D3(BJ) 10.4, CCSD(T) 9.1 (on 188). Between like-charged cases that differ only in the ion or the ligand, the 2741 changes were off by 121% of their measured mean size, and 93% of the 1754 of a power of ten or more had the right sign. Within one oxidation state, the 2708 changes were off by 120% of their measured mean size, and 93% of the 1736 of a power of ten or more had the right sign. The check of ωB97M-V, whose marks were 2 powers of ten, 50% and 85%, was missed. For the 270 with a ligand that we class, like this one, as binding by one donor, the mean error was +6.9, with a standard deviation of 5.1. For the 78 with this case's charges, the mean error was +4.3, with a standard deviation of 3.5. For the 43 with this ion, the mean error was +9.3, with a standard deviation of 5.4. Too few have this ligand to give an error for those.", "log₁₀ K of binding": {"ωB97M-V": 3.6, "PBE0-D3(BJ)": 4.3, "r²SCAN-D4": 3.7, "LC-ωPBE-D3(BJ)": 5.0}, "agreement": "The 4 methods agree in sign, and span 1.4, or 39% of ωB97M-V's value. They share the structures and the model of the water, whose errors aren't in that spread.", "in_another_continuum": {"ωB97M-V in C-PCM": 5.0}}], "free_energy's_parts_kJ_per_mol": {"ωB97M-V energy in a vacuum": -89.7, "ωB97M-V SMD solvation": 51.3, "B3LYP-D4 nuclear motion, with spin and symmetry": 17.7, "total with no outer waters": -20.6, "ωB97M-V change to the model with outer waters": -11.4, "total with 12 outer waters": -32.0}, "species": [{"species": "[Ni(H₂O)₆]²⁺", "spin": "triplet", "spins_tried": ["triplet"], "ωB97M-V_⟨S²⟩": 2.003, "coordination_number": 6, "shape": "octahedral", "bonds_to_the_centre": [{"donor": "H₂O", "B3LYP-D4_lengths_Å": [2.083, 2.084, 2.085, 2.086, 2.086, 2.088], "ωB97M-V_bond_orders": [0.17, 0.17, 0.17, 0.17, 0.17, 0.16]}], "ωB97M-V_charges_e": {"Ni": 1.42, "H₂O, on average": 0.1}, "ωB97M-V_spin_on_the_centre": 1.78, "most_positive_proton": {"on": "O", "ωB97M-V_charge_e": 0.436, "B3LYP-D4_bond_length_Å": 0.972}, "ωB97M-V_levels_eV": {"highest filled": -11.33, "lowest empty": 0.349}, "ωB97M-V_dipole_D": 3.65, "ωB97M-V_SMD_solvation_energy_kJ_per_mol": -916.6, "B3LYP-D4_zero_point_energy_kJ_per_mol": 390.5, "B3LYP-D4_symmetric_stretch_of_the_bonds_to_the_centre_cm⁻¹": 361, "symmetry_number": 24, "searched": {"relaxations by the learned potential": 264, "constitutions ranked by DFT": 7, "forms that DFT began to relax": 5}, "its_clusters_with_outer_waters": [{"hydrogen_bonds_given_to_the_outer_waters": 12, "hydrogen_bonds_taken_from_them": 6, "ωB97M-V_charge_on_them_e": 0.51, "B3LYP-D4_bonds_to_the_centre_Å": {"H₂O": [2.1, 2.103, 2.104, 2.112, 2.113, 2.114]}, "ωB97M-V_chemical_potential_less_that_with_no_outer_waters_kJ_per_mol": -19.2}, {"hydrogen_bonds_given_to_the_outer_waters": 12, "hydrogen_bonds_taken_from_them": 5, "ωB97M-V_charge_on_them_e": 0.55, "B3LYP-D4_bonds_to_the_centre_Å": {"H₂O": [2.098, 2.099, 2.101, 2.102, 2.119, 2.124]}, "ωB97M-V_chemical_potential_less_that_with_no_outer_waters_kJ_per_mol": -19.9}, {"hydrogen_bonds_given_to_the_outer_waters": 12, "hydrogen_bonds_taken_from_them": 5, "ωB97M-V_charge_on_them_e": 0.56, "B3LYP-D4_bonds_to_the_centre_Å": {"H₂O": [2.079, 2.094, 2.108, 2.108, 2.121, 2.14]}, "ωB97M-V_chemical_potential_less_that_with_no_outer_waters_kJ_per_mol": -19.3}]}, {"species": "C₂H₄N₄", "spin": "singlet", "the_ligands'_movable_protons_are_on": {"ring N (like atom 2)": 1}, "most_positive_proton": {"on": "N", "ωB97M-V_charge_e": 0.373, "B3LYP-D4_bond_length_Å": 1.018}, "ωB97M-V_most_negative_donor's_charge_e": -0.55, "ωB97M-V_levels_eV": {"highest filled": -8.644, "lowest empty": 1.263}, "ωB97M-V_dipole_D": 2.88, "ωB97M-V_SMD_solvation_energy_kJ_per_mol": -58.5, "B3LYP-D4_zero_point_energy_kJ_per_mol": 200.9, "symmetry_number": 1, "searched": {"relaxations by the learned potential": 132, "constitutions ranked by DFT": 3, "forms that DFT began to relax": 3}, "other_forms": [{"form": "C₂H₄N₄", "spin": "singlet", "the_ligands'_movable_protons_are_on": {"ring N (like atom 1)": 1}, "free_energy_above_it_with_no_outer_waters_kJ_per_mol": {"ωB97M-V": -3.2, "PBE0-D3(BJ)": -3.6, "r²SCAN-D4": -3.1, "LC-ωPBE-D3(BJ)": -4.1}}], "forms_compared_with_outer_waters": {"about": "Each is from its own search, and as DFT left it. Their free energies are by ωB97M-V and the learned potential's vibrations, and are unsure by about 10 kJ/mol. ", "forms": [{"form": "C₂H₄N₄", "spin": "singlet", "the_ligands'_movable_protons_are_on": {"ring N (like atom 2)": 1}, "free_energy_kJ_per_mol": 0}, {"form": "C₂H₄N₄", "spin": "singlet", "the_ligands'_movable_protons_are_on": {"ring N (like atom 1)": 1}, "free_energy_kJ_per_mol": 2}]}, "its_clusters_with_outer_waters": [{"hydrogen_bonds_given_to_the_outer_waters": 2, "hydrogen_bonds_taken_from_them": 4, "ωB97M-V_charge_on_them_e": -0.15, "ωB97M-V_chemical_potential_less_that_with_no_outer_waters_kJ_per_mol": 20.0}, {"hydrogen_bonds_given_to_the_outer_waters": 2, "hydrogen_bonds_taken_from_them": 3, "ωB97M-V_charge_on_them_e": -0.11, "ωB97M-V_chemical_potential_less_that_with_no_outer_waters_kJ_per_mol": 19.8}, {"hydrogen_bonds_given_to_the_outer_waters": 1, "hydrogen_bonds_taken_from_them": 3, "ωB97M-V_charge_on_them_e": -0.14, "ωB97M-V_chemical_potential_less_that_with_no_outer_waters_kJ_per_mol": 10.2}]}, {"species": "[Ni(C₂H₄N₄)(H₂O)₅]²⁺", "spin": "triplet", "spins_tried": ["triplet"], "ωB97M-V_⟨S²⟩": 2.003, "coordination_number": 6, "shape": "octahedral", "opposite_each_other": ["H₂O and H₂O", "H₂O and H₂O", "H₂O and ring N (like atom 3) of C₂H₄N₄"], "bonds_to_the_centre": [{"donor": "ring N (like atom 3) of C₂H₄N₄", "B3LYP-D4_lengths_Å": [2.046], "ωB97M-V_bond_orders": [0.24]}, {"donor": "H₂O", "B3LYP-D4_lengths_Å": [2.1, 2.102, 2.105, 2.106, 2.114], "ωB97M-V_bond_orders": [0.16, 0.16, 0.15, 0.15, 0.15]}], "ωB97M-V_charges_e": {"Ni": 1.39, "C₂H₄N₄": 0.12, "H₂O, on average": 0.1}, "ωB97M-V_spin_on_the_centre": 1.77, "the_ligands'_movable_protons_are_on": {"ring N (like atom 1)": 1}, "most_positive_proton": {"on": "O", "ωB97M-V_charge_e": 0.436, "B3LYP-D4_bond_length_Å": 0.972}, "ωB97M-V_levels_eV": {"highest filled": -9.103, "lowest empty": 0.383}, "ωB97M-V_dipole_D": 14.87, "ωB97M-V_SMD_solvation_energy_kJ_per_mol": -893.0, "B3LYP-D4_zero_point_energy_kJ_per_mol": 532.9, "symmetry_number": 4, "searched": {"relaxations by the learned potential": 176, "constitutions ranked by DFT": 30, "forms that DFT began to relax": 9}, "other_forms": [{"form": "[Ni(C₂H₄N₄)(H₂O)₅]²⁺", "spin": "triplet", "shape": "octahedral", "donors": {"ring N (like atom 1) of C₂H₄N₄": 1, "H₂O": 5}, "the_ligands'_movable_protons_are_on": {"ring N (like atom 3)": 1}, "free_energy_above_it_with_no_outer_waters_kJ_per_mol": {"ωB97M-V": 2.6, "PBE0-D3(BJ)": 0.0, "r²SCAN-D4": -0.8, "LC-ωPBE-D3(BJ)": 1.6}}, {"form": "[Ni(C₂H₄N₄)(H₂O)₅]²⁺", "spin": "triplet", "shape": "octahedral", "donors": {"ring N (like atom 3) of C₂H₄N₄": 1, "H₂O": 5}, "the_ligands'_movable_protons_are_on": {"ring N (like atom 2)": 1}, "free_energy_above_it_with_no_outer_waters_kJ_per_mol": {"ωB97M-V": 7.4, "PBE0-D3(BJ)": 7.6, "r²SCAN-D4": 6.4, "LC-ωPBE-D3(BJ)": 8.9}}], "B3LYP-D4_harmonic_wavenumbers_cm⁻¹": "13 41 57 76 96 117 129 136 139 141 146 162 164 181 185 197 210 239 266 297 311 330 338 349 425 441 448 453 456 469 497 525 543 578 596 607 646 664 686 752 764 903 988 1084 1096 1126 1240 1314 1358 1477 1568 1580 1582 1584 1589 1593 1598 1669 3280 3499 3601 3640 3742 3746 3749 3750 3751 3817 3820 3823 3825 3825", "B3LYP-D4_atoms_Å": "Ni 0.000 0.000 0.000; C -0.618 2.992 -0.047; N -0.207 1.915 0.692; C -0.035 2.408 1.931; N 0.328 1.712 3.030; N -0.343 3.719 1.902; N -0.716 4.101 0.644; H -0.844 2.929 -1.109; H 0.608 2.240 3.852; H 0.829 0.841 2.856; O 0.240 -1.939 -0.787; O 1.517 -0.440 1.406; O -1.506 0.297 -1.441; O 1.402 0.636 -1.428; O -1.463 -0.750 1.310; H -2.354 -0.106 -1.196; H -1.381 -1.703 1.479; H -0.585 -2.348 -1.097; H 1.969 1.370 -1.137; H 2.407 -0.192 1.106; H -0.315 4.384 2.672; H 2.011 -0.064 -1.713; H 1.579 -1.378 1.652; H -1.503 -0.337 2.189; H 0.633 -2.584 -0.177; H -1.289 -0.073 -2.313", "forms_compared_with_outer_waters": {"about": "Each is from its own search, and as DFT left it. Their free energies are by ωB97M-V and the learned potential's vibrations, and are unsure by about 10 kJ/mol. ", "forms": [{"form": "[Ni(C₂H₄N₄)(H₂O)₅]²⁺", "spin": "triplet", "shape": "octahedral", "donors": {"ring N (like atom 3) of C₂H₄N₄": 1, "H₂O": 5}, "the_ligands'_movable_protons_are_on": {"ring N (like atom 1)": 1}, "free_energy_kJ_per_mol": 0}, {"form": "[Ni(C₂H₄N₄)(H₂O)₅]²⁺", "spin": "triplet", "shape": "octahedral", "donors": {"ring N (like atom 1) of C₂H₄N₄": 1, "H₂O": 5}, "the_ligands'_movable_protons_are_on": {"ring N (like atom 3)": 1}, "free_energy_kJ_per_mol": 8}]}, "its_clusters_with_outer_waters": [{"hydrogen_bonds_given_to_the_outer_waters": 11, "hydrogen_bonds_taken_from_them": 3, "ωB97M-V_charge_on_them_e": 0.57, "B3LYP-D4_bonds_to_the_centre_Å": {"ring N (like atom 3) of C₂H₄N₄": [2.072], "H₂O": [2.095, 2.097, 2.1, 2.137, 2.145]}, "ωB97M-V_chemical_potential_less_that_with_no_outer_waters_kJ_per_mol": -23.2}], "the_first_cluster's_B3LYP-D4_atoms_Å": "Ni 0.000 0.000 0.000; C -0.736 2.967 -0.245; N -0.266 1.975 0.570; C 0.079 2.619 1.694; N 0.547 2.039 2.841; N -0.188 3.926 1.543; N -0.710 4.159 0.304; H -1.098 2.783 -1.253; H 1.013 2.672 3.488; H 1.068 1.175 2.654; O 0.323 -2.037 -0.590; O 1.597 -0.164 1.346; O -1.582 0.183 -1.364; O 1.276 0.633 -1.543; O -1.295 -0.847 1.474; H -2.336 -0.383 -1.091; H -0.866 -1.658 1.827; H -0.398 -2.416 -1.154; H 1.845 1.389 -1.244; H 2.448 0.256 1.077; H -0.044 4.690 2.231; H 1.897 -0.089 -1.781; H 1.869 -1.032 1.722; H -1.529 -0.285 2.260; H 0.316 -2.592 0.228; H -1.313 -0.159 -2.253; O 4.167 0.766 0.955; H 4.274 0.813 1.934; H 4.449 -0.140 0.693; O 0.165 -3.176 1.876; H -0.109 -4.088 2.051; H 1.109 -3.101 2.148; O 0.191 6.003 3.403; H -0.262 5.855 4.248; H 1.120 6.143 3.646; O -1.900 0.740 3.576; H -1.909 0.278 4.428; H -1.059 1.251 3.566; O 2.909 2.602 -0.645; H 3.415 2.026 -0.025; H 2.431 3.227 -0.079; O -3.289 -1.680 -0.218; H -2.725 -1.456 0.561; H -4.210 -1.607 0.070; O 4.479 -1.899 0.248; H 3.915 -1.922 -0.567; H 5.288 -2.386 0.034; O -0.924 -1.034 -3.730; H 0.040 -1.086 -3.825; H -1.182 -1.881 -3.305; O 2.711 -1.747 -1.807; H 1.854 -2.050 -1.413; H 2.821 -2.243 -2.632; O -1.761 -3.056 -2.030; H -1.869 -4.018 -2.075; H -2.462 -2.722 -1.424; O 2.763 -2.487 2.299; H 3.463 -2.392 1.606; H 3.199 -2.313 3.147; O 4.191 0.792 3.710; H 3.274 0.962 3.979; H 4.709 1.476 4.162"}], "run_times": ["a search by a learned potential (OrbMol-v2, with a cheap continuum), with single points by B3LYP-D4 in C-PCM water in PySCF, 3 runs (3 to 19 atoms): 18 to 114 s each on 8 vCPUs (AMD EPYC, Intel Xeon).", "relaxation of the likeliest forms by B3LYP-D4 in C-PCM water, in PySCF (19 atoms): 481 s on 8 vCPUs (AMD EPYC).", "a search by a learned potential (OrbMol-v2, with a cheap continuum), with single points and forces by B3LYP-D4 in C-PCM water in PySCF, 2 runs (19 to 26 atoms): 189 to 1,849 s each on 8 vCPUs (AMD EPYC).", "relaxation of the likeliest forms by B3LYP-D4 in C-PCM water, in PySCF, 2 runs (3 to 10 atoms): 17 to 81 s each on 4 vCPUs (AMD EPYC).", "vibrations by B3LYP-D4 in C-PCM water, in PySCF, 3 runs (3 to 10 atoms): 5 to 109 s each on 4 vCPUs (AMD EPYC, Intel Xeon).", "def2-TZVPD single points in PySCF, in four functionals in SMD water, and in ωB97M-V also in C-PCM and a vacuum, 11 runs (3 to 26 atoms): 11 to 2,029 s each on 4 vCPUs (AMD EPYC).", "vibrations by B3LYP-D4 in C-PCM water, in PySCF, 4 runs (19 to 26 atoms): 258 to 1,290 s each on 16 vCPUs (AMD EPYC, Intel Xeon).", "a search of outer waters by a learned potential (OrbMol-v2, with a cheap continuum), 11 runs (46 to 62 atoms): 559 to 1,472 s each on 32 vCPUs (AMD EPYC, Intel Xeon).", "relaxation with outer waters by B3LYP-D4 in C-PCM water, in PySCF, 9 runs (46 to 55 atoms): 310 to 1,260 s each on 16 vCPUs (AMD EPYC, Intel Xeon).", "vibrations with outer waters by B3LYP-D4 in C-PCM water, in PySCF, 17 runs (46 to 62 atoms): 1,449 to 3,367 s each on 32 vCPUs (AMD EPYC, Intel Xeon).", "def2-TZVPD single points in PySCF, in three functionals in SMD water, 9 runs (46 to 55 atoms): 475 to 1,486 s each on 16 vCPUs (AMD EPYC, Intel Xeon).", "relaxation of the likeliest forms by B3LYP-D4 in C-PCM water, in PySCF, 2 runs (26 atoms): 352 to 1,517 s each on 16 vCPUs (Intel Xeon).", "relaxation with outer waters by B3LYP-D4 in C-PCM water, in PySCF, 2 runs (62 atoms): 1,234 to 2,370 s each on 32 vCPUs (AMD EPYC, Intel Xeon).", "def2-TZVPD single points in PySCF, in three functionals in SMD water, 2 runs (62 atoms): 1,287 to 1,584 s each on 32 vCPUs (AMD EPYC, Intel Xeon)."]}